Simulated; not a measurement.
{"formula": "Mg3CdTe4", "space_group": "P-43m", "property": "barrier to an ion's migration", "of": {"ion": "Mg", "charge": 2, "mechanism": "vacancy", "path": "the easiest"}, "method": {"name": "HSE06 in a supercell, on paths from nudged elastic bands in the learned potential PET-MAD", "program": "The DFT code, with UPET 0.3.1 and ASE 3.30 for the paths", "known_error": "In our tests on 21 barriers of charged defects in insulators, nearly all of them vacancies, HSE06 missed the measured one by 0.16 eV on average and was too low in 17, where r²SCAN missed by 0.13 eV."}, "notes": ["The barrier is the least energy, above the lowest form of one isolated vacancy, at which the hops that were found join into an endless path. The energy to make the vacancy, its binding to other defects, and zero-point motion are left out.", "The potential's own values and the size corrections come from structures that the learned potential PET-MAD relaxed and DFT didn't. The potential was trained on r²SCAN, and has no notion of charge.", "Each energy has its own size correction, for the strain between the defect and its periodic copies, which the potential finds in a cell of 256 atoms. By a sum over point charges, the charge's interaction with its copies makes the barrier too high by about 0.5 eV divided by the static permittivity, which wasn't calculated.", "HSE06 samples the supercell's whole zone with one special k-point.", "Fixed settings of the search for hops, unless a run says otherwise: BFGS relaxes the defect's forms to 0.015 eV/Å or for 150 steps, whichever comes first. A band starts with 5 to 9 images between its ends, and has springs of 1 eV/Å² and the improved tangent. FIRE moves it to 0.3 eV/Å or for 25 steps, and then, with its top image climbing and looser limits for the others, to 0.04 eV/Å or for 80 steps. A band that passes a resting place is split there. A top image that hasn't settled is then moved on its own, by BFGS. A hop is given up if its ends relax to other places, if over 0.12 eV/Å is left on its top image, or if an atom jumps over 2.2 Å between images. In a larger cell BFGS relaxes each form and saddle to 0.01 eV/Å or for 110 steps, with a saddle kept from moving along its band. Any band still running 120 minutes into the search is stopped, and so is any relaxation at 180 minutes.", "Fixed settings of DFT's correction of a hop: it takes up to 10 quasi-Newton steps, which start from the potential's force constants and move no atom over 0.2 Å. They end once the next is predicted to change the energy by under 0.02 eV, or 0.06 after the last that is allowed, and that change is added. A saddle whose first forces reach 0.15 eV/Å (rms) is also tested by a step off it, if any step is left. HSE06 takes its own such steps after the semilocal functional's, from that one's geometry and force constants wherever it has settled the cell.", "The values leave out spin–orbit coupling.", "The remaining notes are on the crystal's structure and ground state.", "The gap in r²SCAN+rVV10 is typically 20 to 30% too narrow, by our tests.", "With spin–orbit coupling a gap in r²SCAN+rVV10 is usually too narrow, so it needn't be nearer the real one than the gap without."], "caution": "Some of these results are doubtful; see the notes after them.", "values": {"barrier_eV": 0.81, "path_crosses_the_crystal": "in all three directions", "hops_calculated_in_DFT": [{"between": "two Mg sites", "length_Å": 4.57, "direction": "along ⟨110⟩", "saddle_above_the_lowest_form_eV": 0.81}], "neighbours_of_the_moving_ion": {"at_the_limiting_saddle": "5 Te at 2.68 to 3.10 Å and 1 Cd at 3.48 Å", "nearest_other_atom_there": "Mg at 3.54 Å", "nearest_Te_there_had_they_not_moved": "2.46 to 3.33 Å", "nearest_Te_when_it_is_on_its_lattice_site": "4 at 2.79 Å"}, "size_correction_in_the_barrier_eV": -0.03, "by_the_learned_potential_alone": {"barrier_eV": 0.88, "energies_along_the_limiting_hop_without_size_correction_eV": [0.0, 0.14, 0.52, 0.78, 0.88, 0.9, 0.88, 0.77, 0.51, 0.14, 0.0], "limiting_hop_bows_by_Å": 0.9}}, "structure": {"cell": {"a": 6.458}, "sites": [["Mg", "3c", 0, 0.5, 0.5], ["Cd", "1a", 0, 0, 0], ["Te", "4e", 0.253, 0.253, 0.253]], "relaxed_in": "r²SCAN+rVV10", "starting_structure": "an ordered model of a disordered alloy, made by putting other elements into a structure from the Materials Project or the Crystallography Open Database and relaxing it with the learned potential PET-OMat"}, "ground_state": {"method": "r²SCAN+rVV10", "program": "dft", "energy_above_hull_meV_per_atom": 2, "magnetic_order": "none"}, "notes_on_the_results": {"notes": ["The supercell has 64 atoms and repeats every 12.9 Å, with the crystal's lattice held. The vacancy is made by removing Mg²⁺, against a uniform background charge, so no polaron goes with it. The lattice is r²SCAN+rVV10's, and HSE06's own could give another barrier. Nothing is added to HSE06 for the dispersion forces that the ground state's method has. The potential has no notion of charge, so its own energies may be those of another charge.", "For the vacancy, DFT's energy is that of a structure which the potential relaxed and DFT didn't, since DFT's forces on it were already small.", "For comparison, r²SCAN+rVV10 by the DFT code puts the limiting saddle 0.78 eV above the same form of the vacancy, with the same correction for the cell's size, where HSE06 has 0.81. The semilocal functional's forces were already small for the vacancy and the saddle, which it left as the potential had relaxed them.", "On the vacancy as the potential had relaxed it, HSE06 found forces of 0.05 eV/Å (rms), so small that the gain from relaxing was only estimated. On the saddle as the potential had relaxed it, HSE06 found forces of 0.05 eV/Å (rms), and took 1 step, which moved atoms by up to 0.09 Å.", "In the supercell the potential has 0.90 eV for the saddle that limits its own easiest path, and on the same structures, with no atom moved, a second potential, PET-OMat, has 0.68 eV.", "The search follows a limited number of forms and hops, and can miss a lower path. Of 3 candidate hops, 1 was followed to a saddle."]}, "run_times": {"this_property": ["HSE06 single point (8 atoms, 3×3×3 k-mesh): 11 s on 16 vCPUs (AMD EPYC).", "HSE06 single point, 3 runs (63 atoms, 1 k-point, charged cell): 56 to 59 s each on 32 vCPUs (AMD EPYC), summing to 2.9 min.", "The learned potential PET-MAD, relaxations and nudged elastic bands for a vacancy's hops (63 atoms, at least 1 path, minima and saddles relaxed again with 255 atoms): 58 s on 16 vCPUs (AMD EPYC).", "The learned potential PET-MAD, finite-difference Hessian to precondition DFT's steps, 2 runs (63 atoms): 57 to 58 s each on 4 vCPUs (AMD EPYC).", "r²SCAN+rVV10 single point, 2 runs (63 atoms, 1 k-point, charged cell): 14 to 17 s each on 16 vCPUs (AMD EPYC).", "Together these used 2.1 vCPU-hours."]}}